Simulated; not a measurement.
{"formula": "Na6O(AsO4)Br", "space_group": "F-43m", "property": "effective masses", "method": {"name": "r²SCAN without spin–orbit coupling or phonons, as the bare bands' conductivity masses, averaged over each edge's carriers at 300 K", "program": "The DFT code and BoltzTraP2 26.3.1", "known_error": "We have no test on bands as narrow as its holes', whose masses depend strongly on the functional, and whose real carriers often hop as small polarons, while in our tests the electrons' masses of 12 semiconductors were 8% off HSE06's."}, "notes": ["The distance to the next band is the least at one k-point, among the states within 0.1 eV of the edge.", "Values are capped at 50 mₑ. A heavier mass is only rough, and the interpolation's noise can make it far too light.", "The remaining notes are on the crystal's structure and ground state.", "The gap in r²SCAN is typically 20 to 30% too narrow, by our tests."], "structure": {"cell": {"a": 9.541}, "sites": [["Na", "24f", 0.2349, 0, 0], ["As", "4c", 0.25, 0.25, 0.25], ["O", "4a", 0, 0, 0], ["O", "16e", 0.3527, 0.3527, 0.3527], ["Br", "4d", 0.75, 0.75, 0.75]], "relaxed_in": "r²SCAN", "starting_structure": "a calculated one, made by putting other elements into a structure from the Materials Project or the Crystallography Open Database and relaxing it with the learned potential PET-OMat"}, "values": {"electron_mass_mₑ": 0.42, "electron_density_of_states_mass_mₑ": 0.42, "effective_density_of_conduction_states_at_300_K_per_cm3": 6.7e+18, "conduction_bottom_at": "Γ", "distance_to_the_next_conduction_band_eV": 2.93, "hole_mass_mₑ": "over 50", "hole_density_of_states_mass_mₑ": "over 50", "valence_top_at": "W", "distance_to_the_next_valence_band_eV": 0.0}, "ground_state": {"method": "r²SCAN", "program": "dft", "energy_above_hull_meV_per_atom": 7, "magnetic_order": "none"}, "notes_on_the_results": {"notes": ["Holes, whose edge lies at W: 79 mₑ in all directions. Their density-of-states mass, with all bands and valleys, is 52 mₑ. At the edge's own wavevector, the next band lies 0.05 eV lower. Among the states within 0.1 eV of the edge, that vertical distance falls to zero."]}, "run_times": {"this_property": ["r²SCAN single point with band energies, 4 runs (13 atoms, 4×4×4 k-mesh): from 11 s (bands at 16 k-points) to 23 s (bands at 65 k-points) on 4 vCPUs (Intel Xeon), summing to 64 s.", "r²SCAN single point with band energies, 2 runs (13 atoms, 4×4×4 k-mesh, bands at 320 k-points): 9 to 36 s each on 16 vCPUs.", "BoltzTraP2, band interpolation and Boltzmann transport (13 atoms, 4 bands, 75 irreducible k-points): 5 s on 4 vCPUs (AMD EPYC).", "Together these used 17 vCPU-minutes."]}}